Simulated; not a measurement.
{"formula": "Na3Li3In2F12", "space_group": "Ia-3d", "property": "electronic permittivity and Born charges", "method": {"name": "HSE06 perturbation theory, with the ions held, on the structure from r²SCAN", "program": "dft", "known_error": "In our tests of HSE06 on 19 crystals without moments, the electronic permittivity was typically 2% from the measured one, and at worst 35% too low."}, "notes": ["The indices and the reflectance, at normal incidence, hold well below the gap and above the vibrations, and the polarisability is by Clausius and Mossotti's relation.", "Tensors have x along a and y in the plane of a and b, and a Born tensor is that of the atom at its site's listed position, with a row for each direction of the field.", "The structure's stability wasn't tested in HSE06.", "The remaining notes are on the crystal's structure and ground state.", "The gap of a halide in r²SCAN is typically 25 to 35% too narrow, by our tests."], "values": {"electronic_permittivity": 1.93, "refractive_index": 1.39, "principal_refractive_indices": [1.39, 1.39, 1.39], "birefringence": 0.0, "reflectance_below_the_gap": 0.027, "electronic_polarisability_Å3_per_formula_unit": 14.1, "electronic_permittivity_tensor": [[1.93, 0, 0], [0, 1.93, 0], [0, 0, 1.93]], "born_charges_e": [{"site": "Na", "mean": 1.08, "tensor": [[1.03, 0, 0], [0, 1.11, -0.01], [0, -0.01, 1.11]]}, {"site": "Li", "mean": 1.04, "tensor": [[1.07, 0, 0], [0, 1.03, -0.08], [0, 0.08, 1.03]]}, {"site": "In", "mean": 2.95, "tensor": [[2.95, 0.03, 0.07], [0.07, 2.95, 0.03], [0.03, 0.07, 2.95]]}, {"site": "F", "mean": -1.02, "tensor": [[-0.89, -0.02, -0.12], [-0.01, -0.88, -0.13], [-0.14, -0.1, -1.3]]}]}, "structure": {"cell": {"a": 12.599}, "sites": [["Na", "24c", 0.125, 0, 0.25], ["Li", "24d", 0.375, 0, 0.25], ["In", "16a", 0, 0, 0], ["F", "96h", 0.0305, 0.055, 0.6524]], "relaxed_in": "r²SCAN", "starting_structure": "a measured one from the Crystallography Open Database"}, "ground_state": {"method": "r²SCAN", "program": "dft", "energy_above_hull_meV_per_atom": 0, "magnetic_order": "none"}, "run_times": {"this_property": ["HSE06 single point (80 atoms, 2×2×2 k-mesh): 59 s on 16 vCPUs (Intel Xeon).", "HSE06 DFPT permittivity and Born charges with their ground state (80 atoms, 2×2×2 k-mesh, further k-points of its own for the field's response): 4.8 min on 32 vCPUs (Intel Xeon).", "Together these used 2.8 vCPU-hours."]}}